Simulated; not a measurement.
{"formula": "BaMg2AgGa", "space_group": "I4mm", "property": "Bader charges", "method": {"name": "r²SCAN, with Bader's analysis of the density", "program": "our DFT code", "known_error": "In our tests on over 100 crystals, our DFT code's and VASP's mean charges of an element differed by 0.01 e in the median, and by about 0.3 e at most, in perchlorates, where our DFT code's match a calculation with all the electrons."}, "notes": ["A Bader charge is not an oxidation state: in a salt it's usually smaller, and in an alloy it also counts how the atoms share the space.", "Our own script averages the atoms' charges, and gives any maximum of the density on a bond between two like atoms of a non-metal or metalloid to those atoms.", "Electrons between the atoms, as in an electride, count as an atom's unless the density has a maximum there."], "structure": {"cell": {"a": 4.766, "c": 11.562}, "sites": [["Ba", "2a", 0, 0, 0], ["Mg", "4b", 0, 0.5, 0.2398], ["Ag", "2a", 0, 0, 0.3819], ["Ga", "2a", 0, 0, 0.6138]], "relaxed_in": "r²SCAN", "starting_structure": "a calculated one from the Open Quantum Materials Database"}, "values": {"mean_charges_e": {"Ba": 1.2, "Mg": 1.3, "Ag": -1.69, "Ga": -2.11}, "mean_basin_volumes_Å3": {"Ba": 29.5, "Mg": 10.0, "Ag": 40.1, "Ga": 41.8}}, "ground_state": {"method": "r²SCAN", "program": "our DFT code", "energy_above_hull_meV_per_atom": 28, "magnetic_order": "none"}, "run_times": {"this_property": ["Our DFT code, r²SCAN single point with Bader charges (5 atoms, 864 k-points, spin-polarised): 3.1 min on 4 vCPUs (AMD EPYC)."]}}